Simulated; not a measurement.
{"material": "CuAl₂ on CdS(0001)", "family": "metallic compounds on III–V and II–VI semiconductors", "design": {"semiconductor": "CdS", "face": "(0001)", "contact": "CuAl2"}, "name": "CuAl₂ on CdS(0001)", "semiconductor": "CdS", "semiconductor_face": "(0001)", "contact": "CuAl2", "contact_structure": "relaxed from COD 9012196", "contact_space_group": "I4/mcm", "spin": "none, so any magnetic order is left out", "terminating_element": null, "segregated_element": null, "method": "Periodic cells of alternating semiconductor and contact, each with two interfaces and its own orientation of the contact, which takes the strain. The learned potential PET-MAD chose each cell's endings and arrangement. Our DFT code then relaxed all but the semiconductor's middle in r²SCAN (PAW, 480 eV). A barrier joins r²SCAN's Fermi level to the bulk's HSE06 band edges through the electrostatic potential in that middle, with spin–orbit coupling in the valence edge. It is the named face's, and the interface energy is the mean of that face's and the opposite one's. The interface energy is against the bulk semiconductor and the strained contact, whose strain energy is the learned potential's, at the chemical potentials given, which are in the middle of any range that is left free, and against the pure element for any added atoms. That with no reservoir has each cell at the potentials that favour it least, of those that the two crystals allow. A relaxation has settled once its forces are under 0.12 eV/Å and the next step promises under 0.03 eV, or once they are under 0.35 eV/Å and two steps have gained under 0.03 eV.", "check_against_measurements": {"summary": "This method failed its comparison with measurements on such contacts. Against 47 published barriers of cleanly laid contacts on III–V crystals, nearly all pure metals and two on an antimony-covered face, it was 0.30 eV off (root mean square), and 0.19 eV too low on average. The difference between two contacts on one crystal was 0.22 eV off, which is worse than the 0.17 eV of predicting none, though the difference between two semiconductors under one metal did beat that. These compounds, the ordered alloys and interface energies are unchecked. So these values are this method's, and aren't known to be a real contact's.", "properties": {}}, "notes": ["with one cell, the barrier is that of the arrangement found, and another search could give a different one", "on this polar face the barrier is rough, as the potential's slope in the semiconductor's middle is followed in a straight line to the face", "every interface is clean and at 0 K; the search lets the outer 3 to 4 Å of each crystal mix, which for a reactive metal can take up most or all of the contact, as that may be only 11 Å thick", "the search is short and can miss the lowest arrangement, and the barriers have no image lowering or band bending", "the k-mesh is shifted to leave out the zone's centre, so states at a band's very edge aren't sampled; a negative barrier means that the Fermi level lies in the band, and its size is rough", "VASP supplied the band edges' small steps from the k-mesh to the true extrema, and the spin–orbit shift", "the search could add or remove outer atoms, so the element that meets the contact needn't be the one that usually ends this face", "the comparison with measurements above has no II–VI crystal; in a separate one, electron barriers on ZnS, ZnTe and CdTe were nearly 0.4 eV too low"], "caution": "Some of these results are doubtful; see the notes after them.", "electron_barrier_eV": -0.2, "hole_barrier_eV": 2.36, "hse06_band_gap_eV": 2.16, "interface_energy_J_per_m2": 0.15, "interface_energy_with_no_reservoir_J_per_m2": 0.93, "values_are": "means over the cells", "cells_without_a_result": 0, "barrier_standard_error_eV": 0.14, "barrier_standard_error_is": "from the 0.14 eV by which such a contact's cells usually scatter", "chemical_potentials_against_the_elements_eV": {"Cd": -0.81, "S": -0.81, "Cu": -0.24, "Al": -0.12}, "cells": [{"contact_face": "(110)", "contact_strains_percent": [0.3, -1.6], "area_angstrom2": 60.2, "formula": "Al38Cd27Cu18S34", "electron_barrier_eV": -0.2, "hole_barrier_eV": 2.36, "interface_energy_J_per_m2": 0.15, "rough_electron_barrier_at_the_opposite_face_eV": 0.61, "k_mesh": [4, 4, 1], "largest_force_eV_per_angstrom": 0.068, "relaxation_settled": true, "thickest_mixed_layer_angstrom": 0.0, "contact_atoms": 56, "contact_atoms_over_3.6_angstrom_from_the_semiconductors": 38, "structure_from_the_learned_potential": {"lattice_angstrom": [[8.341, 0.0, 0.0], [-4.17, 7.223, 0.0], [-4.171, 0.777, 39.539]], "species": ["Al", "Al", "Al", "Cu", "Cu", "Cu", "Cu", "Cu", "Cu", "Al", "Al", "Al", "Al", "Al", "Al", "S", "S", "S", "S", "S", "Cd", "Cd", "Cd", "S", "S", "S", "S", "Cd", "Cd", "Cd", "Cd", "S", "S", "S", "S", "Cd", "Cd", "Cd", "Cd", "S", "S", "S", "S", "Cd", "Cd", "Cd", "Cd", "S", "S", "S", "S", "Cd", "Cd", "Cd", "Cd", "S", "S", "S", "S", "Cd", "Cd", "Cd", "Cd", "S", "S", "S", "S", "Cd", "Cd", "Cd", "Cd", "S", "S", "S", "S", "S", "Al", "Al", "Al", "Al", "Al", "Al", "Al", "Al", "Cu", "Cu", "Cu", "Cu", "Cu", "Cu", "Al", "Al", "Al", "Al", "Al", "Al", "Al", "Al", "Al", "Al", "Al", "Al", "Cu", "Cu", "Cu", "Cu", "Cu", "Cu", "Al", "Al", "Al", "Al", "Al", "Al", "Al", "Al", "Al"], "cartesian_positions_angstrom": [[-0.635, 2.195, -17.242], [-0.686, 7.059, -17.199], [3.541, 4.477, -16.965], [5.604, 0.919, -16.454], [1.416, 5.754, -16.367], [-2.693, 5.773, -16.313], [5.639, 3.326, -16.237], [1.395, 3.352, -16.229], [1.374, 0.957, -16.129], [3.504, 6.946, -15.888], [3.516, 2.129, -15.637], [-0.616, 4.64, -15.46], [0.353, 2.17, -14.266], [-1.887, 6.707, -14.181], [1.152, 6.742, -14.189], [-1.749, 3.056, -14.104], [3.81, 1.146, -13.494], [1.963, 5.996, -12.251], [-2.277, 5.888, -12.082], [0.759, 2.216, -12.056], [-1.299, 3.565, -11.424], [3.963, 7.204, -11.26], [-0.116, 6.93, -11.109], [-2.025, 3.551, -9.006], [2.081, 3.642, -9.057], [4.123, 7.216, -8.775], [4.14, 0.049, -8.713], [-2.131, 5.944, -8.058], [4.078, 2.56, -8.061], [0.14, 2.461, -8.036], [2.057, 5.891, -8.024], [2.085, 6.019, -5.5], [4.17, 2.408, -5.5], [-2.085, 6.019, -5.5], [0.0, 2.408, -5.5], [0.0, 0.0, -4.666], [-2.085, 3.612, -4.666], [4.17, 0.0, -4.666], [2.085, 3.612, -4.666], [0.0, 0.0, -2.112], [-2.085, 3.612, -2.112], [4.17, 0.0, -2.112], [2.085, 3.612, -2.112], [2.085, 6.019, -1.277], [4.17, 2.408, -1.277], [-2.085, 6.019, -1.277], [0.0, 2.408, -1.277], [2.085, 6.019, 1.277], [4.17, 2.408, 1.277], [-2.085, 6.019, 1.277], [0.0, 2.408, 1.277], [0.0, 0.0, 2.112], [-2.085, 3.612, 2.112], [4.17, 0.0, 2.112], [2.085, 3.612, 2.112], [0.0, 0.0, 4.666], [-2.085, 3.612, 4.666], [4.17, 0.0, 4.666], [2.085, 3.612, 4.666], [2.085, 6.019, 5.5], [4.17, 2.408, 5.5], [-2.085, 6.019, 5.5], [0.0, 2.408, 5.5], [-0.014, 2.472, 7.973], [4.253, 2.355, 8.076], [-2.161, 6.089, 8.12], [2.162, 5.963, 8.151], [-2.056, 3.675, 8.75], [2.16, 3.515, 8.86], [0.024, 7.148, 8.801], [-0.031, 0.154, 9.053], [1.463, 1.752, 10.782], [-1.572, 3.371, 11.38], [0.047, 7.127, 11.432], [3.132, 7.192, 11.656], [3.62, 3.983, 11.731], [5.658, 1.506, 12.284], [2.132, 0.259, 12.366], [1.722, 5.46, 12.396], [0.545, 3.086, 12.406], [-2.843, 5.008, 12.509], [3.62, 2.957, 13.879], [7.694, 0.435, 13.972], [-0.608, 5.284, 14.472], [1.476, 1.691, 14.411], [-2.714, 6.499, 14.593], [1.478, 4.08, 14.608], [5.616, 1.691, 14.677], [1.479, 6.5, 14.776], [5.643, 4.087, 14.849], [3.515, 0.569, 15.434], [-0.592, 2.778, 15.46], [3.553, 5.284, 15.467], [2.157, 2.879, 16.785], [-1.982, 5.323, 16.888], [6.397, 0.492, 16.844], [0.771, 0.507, 16.776], [4.869, 2.867, 16.863], [0.766, 5.294, 16.873], [3.544, 0.489, 18.153], [-0.616, 2.898, 18.175], [3.547, 5.309, 18.169], [1.454, 1.699, 18.929], [5.649, 4.102, 18.98], [1.446, 6.508, 18.992], [-2.702, 6.508, 18.955], [5.634, 1.69, 18.965], [1.45, 4.114, 18.98], [7.719, 0.48, 19.673], [3.545, 2.9, 19.641], [-0.625, 5.304, 19.837], [2.213, 0.497, 21.024], [6.305, 2.922, 21.136], [2.21, 5.322, 21.16], [4.903, 5.311, 21.101], [4.927, 0.513, 21.116], [0.691, 2.932, 21.078]]}, "structure_relaxed_in_r2scan": {"lattice_angstrom": [[8.341, 0.0, 0.0], [-4.17, 7.223, 0.0], [-4.193, 0.753, 39.563]], "species": ["Al", "Al", "Al", "Cu", "Cu", "Cu", "Cu", "Cu", "Cu", "Al", "Al", "Al", "Al", "Al", "Al", "S", "S", "S", "S", "S", "Cd", "Cd", "Cd", "S", "S", "S", "S", "Cd", "Cd", "Cd", "Cd", "S", "S", "S", "S", "Cd", "Cd", "Cd", "Cd", "S", "S", "S", "S", "Cd", "Cd", "Cd", "Cd", "S", "S", "S", "S", "Cd", "Cd", "Cd", "Cd", "S", "S", "S", "S", "Cd", "Cd", "Cd", "Cd", "S", "S", "S", "S", "Cd", "Cd", "Cd", "Cd", "S", "S", "S", "S", "S", "Al", "Al", "Al", "Al", "Al", "Al", "Al", "Al", "Cu", "Cu", "Cu", "Cu", "Cu", "Cu", "Al", "Al", "Al", "Al", "Al", "Al", "Al", "Al", "Al", "Al", "Al", "Al", "Cu", "Cu", "Cu", "Cu", "Cu", "Cu", "Al", "Al", "Al", "Al", "Al", "Al", "Al", "Al", "Al"], "cartesian_positions_angstrom": [[-0.608, 2.157, -17.242], [-0.674, 7.015, -17.17], [3.546, 4.493, -16.96], [5.62, 0.906, -16.447], [1.436, 5.751, -16.394], [-2.681, 5.757, -16.328], [5.663, 3.312, -16.287], [1.402, 3.352, -16.247], [1.398, 0.948, -16.162], [3.532, 6.926, -15.804], [3.518, 2.147, -15.636], [-0.594, 4.662, -15.425], [0.334, 2.145, -14.287], [-1.878, 6.728, -14.184], [1.106, 6.7, -14.203], [-1.767, 3.055, -14.146], [3.831, 1.164, -13.512], [1.956, 5.984, -12.257], [-2.276, 5.907, -12.07], [0.726, 2.236, -12.062], [-1.338, 3.572, -11.473], [3.956, 7.219, -11.288], [-0.107, 6.926, -11.124], [-2.032, 3.555, -9.011], [2.08, 3.642, -9.039], [4.117, 7.22, -8.778], [4.138, 0.047, -8.71], [-2.14, 5.948, -8.071], [4.088, 2.553, -8.076], [0.118, 2.459, -8.052], [2.057, 5.906, -8.037], [2.085, 6.019, -5.5], [4.17, 2.408, -5.5], [-2.085, 6.019, -5.5], [0.0, 2.408, -5.5], [0.0, 0.0, -4.666], [-2.085, 3.612, -4.666], [4.17, 0.0, -4.666], [2.085, 3.612, -4.666], [0.0, 0.0, -2.112], [-2.085, 3.612, -2.112], [4.17, 0.0, -2.112], [2.085, 3.612, -2.112], [2.085, 6.019, -1.277], [4.17, 2.408, -1.277], [-2.085, 6.019, -1.277], [0.0, 2.408, -1.277], [2.085, 6.019, 1.277], [4.17, 2.408, 1.277], [-2.085, 6.019, 1.277], [0.0, 2.408, 1.277], [0.0, 0.0, 2.112], [-2.085, 3.612, 2.112], [4.17, 0.0, 2.112], [2.085, 3.612, 2.112], [0.0, 0.0, 4.666], [-2.085, 3.612, 4.666], [4.17, 0.0, 4.666], [2.085, 3.612, 4.666], [2.085, 6.019, 5.5], [4.17, 2.408, 5.5], [-2.085, 6.019, 5.5], [0.0, 2.408, 5.5], [-0.016, 2.485, 7.958], [4.258, 2.356, 8.057], [-2.163, 6.089, 8.105], [2.147, 5.967, 8.131], [-2.054, 3.674, 8.8], [2.17, 3.523, 8.884], [0.015, 7.156, 8.853], [-0.028, 0.158, 9.057], [1.466, 1.741, 10.766], [-1.568, 3.362, 11.395], [0.031, 7.12, 11.461], [3.114, 7.181, 11.618], [3.631, 4.007, 11.708], [5.668, 1.486, 12.292], [2.112, 0.283, 12.381], [1.758, 5.461, 12.435], [0.563, 3.049, 12.415], [-2.837, 4.998, 12.523], [3.621, 2.966, 13.856], [7.692, 0.444, 13.94], [-0.606, 5.303, 14.459], [1.478, 1.695, 14.413], [-2.722, 6.506, 14.586], [1.479, 4.086, 14.585], [5.621, 1.693, 14.683], [1.487, 6.5, 14.764], [5.647, 4.092, 14.831], [3.531, 0.574, 15.439], [-0.6, 2.795, 15.467], [3.552, 5.296, 15.448], [2.144, 2.875, 16.794], [-1.967, 5.324, 16.888], [6.404, 0.471, 16.838], [0.765, 0.511, 16.788], [4.864, 2.866, 16.845], [0.758, 5.302, 16.87], [3.522, 0.498, 18.137], [-0.595, 2.879, 18.156], [3.548, 5.301, 18.199], [1.454, 1.692, 18.982], [5.669, 4.087, 18.962], [1.433, 6.517, 18.987], [-2.694, 6.497, 18.964], [5.638, 1.69, 18.956], [1.453, 4.119, 18.981], [7.72, 0.482, 19.699], [3.55, 2.911, 19.667], [-0.625, 5.305, 19.861], [2.244, 0.454, 21.036], [6.31, 2.924, 21.144], [2.214, 5.334, 21.138], [4.888, 5.272, 21.092], [4.921, 0.505, 21.126], [0.688, 2.928, 21.094]]}}], "notes_on_the_results": {"notes": ["in cell 1 the two interfaces together are rich in the semiconductor's anions, as the search could choose among a face's endings and add atoms; a real contact with fewer to draw on could have another barrier", "at electron barriers under 0.18 eV the Fermi level is inside r²SCAN's own conduction band, whose electrons may hold the barrier up", "the search could add or remove atoms at the chemical potentials given, as if from a reservoir, and the interface energy includes what that gained; had the two crystals been their only source, with pure elements left over, the same cells would give 0.93 J/m², or less if those elements reacted in turn", "the calculated gap is 0.2 to 0.4 eV narrower than the measured one"]}, "run_times": ["structure search with the learned potential PET-MAD (117 atoms): 772 s on 16 vCPUs (AMD EPYC).", "r²SCAN relaxation in our DFT code (117 atoms): 74 s on 16 vCPUs (AMD EPYC).", "r²SCAN single point in our DFT code (117 atoms): 325 s on 16 vCPUs (AMD EPYC)."]}